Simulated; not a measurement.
{"formula": "Cu2(OH)3Cl", "space_group": "P2_1/m", "property": "one free layer's structure and bands, and the energy to peel it off the crystal", "method": {"name": "r²SCAN+rVV10, with HSE06 for the gap that is marked so", "program": "dft", "known_error": "Layers with moments or a Hubbard U are all but untested against measurement, and in our tests of r²SCAN+rVV10 on others its exfoliation energies lay within the wide scatter of measurements for three crystals and 35% under the one measurement for a fourth, the gaps of 11 monolayers were on average a fifth narrower than tunnelling spectra give on a substrate (which itself narrows them), and the ionisation energies of three dichalcogenides were within 0.15 eV of the usual values on a substrate, so that with the narrow gaps their affinities came out 0.4 to 0.6 eV too large, while wide-gap BN's ionisation energy was 1.5 eV too small. Those tests were all without HSE06."}, "notes": ["The layers touch through hydrogen atoms and may be held by hydrogen bonds, which hold none of the crystals in our tests.", "The gap is called direct or indirect in the zone of the layer's magnetic cell.", "X lies along the layer's a, and Y along its b.", "The layer's values leave out spin–orbit coupling.", "The free layer keeps the order of spins that it has within the crystal, and no other was tried.", "The shortest contact between the crystal's layers is H–Cl.", "The layer was relaxed with about 14 Å of vacuum between its images, keeping its symmetry, and wasn't tested for distortions or unstable vibrations. Its cell is converged to about 0.3% by its stress, with any steps made between relaxations in fixed cells.", "The space group and the ground state are the bulk crystal's, as are the sizes of the errors in the later notes, though their warnings about the method hold for the layer too.", "The remaining notes are on the crystal's structure and ground state.", "A real form can lie above another if it is made at high pressure or temperature. DFT can also misrank two forms, as r²SCAN puts rutile above anatase, and hcp Co above bcc.", "Without a U, the gap in r²SCAN+rVV10 of a compound with moments on an open d shell can be several times too narrow.", "r²SCAN+rVV10 can choose the wrong magnetic order, or give one to a crystal that really has none."], "caution": "Some of these results are doubtful; see the notes after them.", "structure": {"free_layer": {"layer_group_in_its_standard_setting": "p2_1/m11", "cell": {"a": 6.089, "b": 11.175, "gamma": 90.0}, "columns": ["element", "x", "y", "height_Å", "moment_within_its_sphere_μB"], "atoms": [["Cu", 0.75, 0.0015, -0.025, 0.7], ["Cu", 0.75, 0.5015, -0.025, -0.7], ["Cu", 0.0, 0.25, 0.0, 0.69], ["Cu", 0.0, 0.75, 0.0, -0.69], ["Cu", 0.5, 0.25, 0.0, 0.69], ["Cu", 0.5, 0.75, 0.0, -0.69], ["Cu", 0.25, 0.4985, 0.025, 0.7], ["Cu", 0.25, 0.9985, 0.025, -0.7], ["O", 0.25, 0.1905, -0.949, 0.07], ["O", 0.25, 0.6905, -0.949, -0.07], ["O", 0.0035, 0.4152, -0.859, 0.03], ["O", 0.0035, 0.9152, -0.859, -0.03], ["O", 0.4965, 0.4152, -0.859, 0.03], ["O", 0.4965, 0.9152, -0.859, -0.03], ["O", 0.5035, 0.0848, 0.859, 0.03], ["O", 0.5035, 0.5848, 0.859, -0.03], ["O", 0.9965, 0.0848, 0.859, 0.03], ["O", 0.9965, 0.5848, 0.859, -0.03], ["O", 0.75, 0.3095, 0.949, 0.07], ["O", 0.75, 0.8095, 0.949, -0.07], ["H", 0.25, 0.2056, -1.897, 0.0], ["H", 0.25, 0.7056, -1.897, 0.0], ["H", 0.5013, 0.4159, -1.823, 0.0], ["H", 0.5013, 0.9159, -1.823, 0.0], ["H", 0.9987, 0.4159, -1.823, 0.0], ["H", 0.9987, 0.9159, -1.823, 0.0], ["H", 0.0013, 0.0841, 1.823, 0.0], ["H", 0.0013, 0.5841, 1.823, 0.0], ["H", 0.4987, 0.0841, 1.823, 0.0], ["H", 0.4987, 0.5841, 1.823, 0.0], ["H", 0.75, 0.2944, 1.897, 0.0], ["H", 0.75, 0.7944, 1.897, 0.0], ["Cl", 0.75, 0.1626, -1.974, 0.01], ["Cl", 0.75, 0.6626, -1.974, -0.01], ["Cl", 0.25, 0.3374, 1.974, 0.01], ["Cl", 0.25, 0.8374, 1.974, -0.01]], "relaxed_in": "r²SCAN+rVV10"}, "bulk_crystal": {"cell": {"a": 5.606, "b": 6.053, "c": 5.674, "beta": 93.36}, "sites": [["Cu", "2a", 0, 0, 0], ["Cu", "2e", 0.5026, 0.25, 0.9866], ["O", "2e", 0.1241, 0.25, 0.1735], ["O", "4f", 0.3157, 0.5056, 0.8572], ["H", "2e", 0.0692, 0.25, 0.3329], ["H", "4f", 0.3001, 0.5314, 0.6868], ["Cl", "2e", 0.7897, 0.25, 0.6235]], "relaxed_in": "r²SCAN+rVV10", "starting_structure": "a measured one from the Crystallography Open Database"}}, "values": {"exfoliation_energy_meV_per_Å2": 45.0, "exfoliation_energy_meV_per_atom": 85, "exfoliation_energy_without_relaxing_the_layer_meV_per_Å2": 54.4, "layer_band_gap_eV": 0.84, "layer_gap_is_direct": false, "layer_least_direct_gap_eV": 0.97, "layer_valence_top_at": "Γ", "layer_conduction_bottom_at": "X", "layer_band_gap_hse06_eV": 3.41, "layer_ionisation_energy_eV": 5.43, "layer_electron_affinity_eV": 4.58, "layer_magnetic_order": "antiferromagnetic", "layer_thickness_between_outermost_nuclei_Å": 3.95, "layer_strain_when_freed_percent": {"least": -0.3, "greatest": 0.6}, "layer_spacing_in_the_crystal_Å": 5.66, "shortest_contact_between_layers_Å": 2.24}, "ground_state": {"method": "r²SCAN+rVV10", "program": "dft", "energy_above_hull_meV_per_atom": 6, "magnetic_order": "antiferromagnetic"}, "notes_on_the_results": {"notes": ["Where the edges lie is less sure than the gap, since other valleys may come close.", "In HSE06, by the DFT code, at the same positions and without spin–orbit coupling, the layer's gap is 3.41 eV. The crystal's gap in HSE06 is 3.54 eV.", "The cell given is the layer's magnetic one, with 2 times the area of its chemical cell.", "The remaining notes are on the crystal's structure and ground state.", "The crystal lies 6 meV per atom above another structure of this formula, one from the Materials Project in space group P2_1/c."]}, "run_times": {"this_property": ["r²SCAN+rVV10 single point, 12 runs (36 atoms, spin-polarised): from 12 s (40 k-points) to 26 s (8 k-points, cell with vacuum) on 16 vCPUs (AMD EPYC), summing to 3.2 min.", "r²SCAN+rVV10 relaxation in a fixed cell, 6 runs (36 atoms, spin-polarised): from 23 s (8 k-points, cell with vacuum, 4 steps) to 36 s (40 k-points, 8 steps) on 16 vCPUs (AMD EPYC), summing to 2.7 min.", "r²SCAN+rVV10 single point with band energies, 2 runs (36 atoms, 15 k-points, spin-polarised, cell with vacuum): 54 s (bands at 29 k-points) and 96 s (bands at 54 k-points) on 16 vCPUs (AMD EPYC).", "HSE06 single point with band energies (36 atoms, 4 k-points, bands at 3 k-points, spin-polarised, cell with vacuum): 89 s on 32 vCPUs (AMD EPYC).", "HSE06 single point with band energies (36 atoms, 24 k-points, bands at 2 k-points, spin-polarised): 89 s on 16 vCPUs (AMD EPYC).", "Together these used 3.4 vCPU-hours."]}}